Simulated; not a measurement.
{"formula": "Cu2CdSnSeS3", "space_group": "Cm", "property": "effective masses", "method": {"name": "r²SCAN without spin–orbit coupling or phonons, as the bare bands' conductivity masses, averaged over each edge's carriers at 300 K", "program": "The DFT code and BoltzTraP2 26.3.1"}, "notes": ["A carrier's mass is the harmonic mean over directions.", "The distance to the next band is the least at one k-point, among the states within 0.1 eV of the edge.", "A density-of-states mass gives the effective density of states at 300 K, and can lie under the conductivity mass where a band isn't parabolic.", "Spin–orbit coupling on its heavy atoms can change the masses markedly.", "The remaining notes are on the crystal's structure and ground state.", "The ground state's two gaps alone don't show whether spin–orbit coupling has inverted the bands.", "r²SCAN puts Cu's and Ag's filled d levels too high, so such a compound's gap is typically 0.6 to 1.1 eV too narrow, and can close."], "caution": "Some of these results are doubtful; see the notes after them.", "structure": {"cell": {"a": 7.982, "b": 7.986, "c": 6.79, "beta": 125.64}, "sites": [["Cu", "4b", 0, 0.2354, 0], ["Cd", "2a", 0.4932, 0, 0.4781], ["Sn", "2a", 0.9871, 0, 0.4844], ["Se", "2a", 0.3793, 0, 0.773], ["S", "2a", 0.886, 0, 0.7622], ["S", "4b", 0.3524, 0.2596, 0.208]], "relaxed_in": "r²SCAN", "starting_structure": "a calculated one from the Open Quantum Materials Database"}, "values": {"electron_mass_mₑ": 0.087, "electron_masses_by_direction_mₑ": {"normal to the ab plane": 0.075, "along a": 0.092, "along b": 0.097}, "electron_density_of_states_mass_mₑ": 0.075, "effective_density_of_conduction_states_at_300_K_per_cm3": 5.1e+17, "conduction_bottom_at": "Γ", "distance_to_the_next_conduction_band_eV": 1.92, "hole_mass_mₑ": 0.97, "hole_masses_by_direction_mₑ": {"along b": 0.8, "at 23° from the normal to the bc plane": 1.0, "at 23° from c": 1.2}, "hole_density_of_states_mass_mₑ": 2.1, "effective_density_of_valence_states_at_300_K_per_cm3": 7.8e+19, "valence_top_at": "Γ", "distance_to_the_next_valence_band_eV": 0.0}, "ground_state": {"method": "r²SCAN", "program": "dft", "energy_above_hull_meV_per_atom": 17, "magnetic_order": "none"}, "notes_on_the_results": {"notes": ["The gap of these bands, 0.23 eV, is well under HSE06's with spin–orbit coupling, 0.96, so a light band's mass is probably too light."], "on_the_method": {"known_error": "These bands' gap is far from HSE06's, which our tests don't cover, and a light band's mass can then be off by a factor of two or more."}}, "run_times": {"this_property": ["r²SCAN single point with band energies (8 atoms, 128 k-points, bands at 89 k-points): 39 s on 4 vCPUs (AMD EPYC).", "r²SCAN single point with band energies, 4 runs (8 atoms, 128 k-points): from 17 s (bands at 283 k-points) to 35 s (bands at 320 k-points) on 16 vCPUs (AMD EPYC), summing to 1.7 min.", "BoltzTraP2, band interpolation and Boltzmann transport (8 atoms, 4 bands, 610 irreducible k-points): 7 s on 4 vCPUs (AMD EPYC).", "Together these used 30 vCPU-minutes."]}}